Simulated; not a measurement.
{"formula": "Sc11Ir4Sn9", "space_group": "Cmmm", "property": "magnetic ground state among collinear orders", "method": {"name": "r²SCAN", "program": "dft", "known_error": "On metals with no moment on V to Ni or in an f shell in our tests, it told rightly whether a magnet has a net moment or is an antiferromagnet in 4 of 7, gave moments to 7 of 18 that have no magnetic order, and made weak magnets' moments several times too large. Its competing phases and elements may have used any of our builds. Put on one zero, their energies agreed within 0.13 meV per atom in nine of ten, but about one magnetic run in fifty ended in another state."}, "notes": ["The moments are spins alone, and a site's is that within a sphere whose radius is about 0.4 of its atom's shortest bond.", "A label such as Sc1 counts that element's sites, in the structure's order.", "The values with spin–orbit coupling rest on a further run, with no atom moved and the spins started along c. All the others leave it out.", "r²SCAN can give a metal moments that are too large, or that the real one lacks, and can choose the wrong order."], "caution": "Some of these results are doubtful; see the notes after them.", "structure": {"cell": {"a": 13.94, "b": 21.069, "c": 3.397}, "sites": [["Sc", "2a", 0, 0, 0], ["Sc", "4g", 0.3137, 0, 0], ["Sc", "4i", 0, 0.1553, 0], ["Sc", "4i", 0, 0.3763, 0], ["Sc", "8p", 0.2413, 0.1721, 0], ["Ir", "8q", 0.1562, 0.3967, 0.5], ["Sn", "2c", 0.5, 0, 0.5], ["Sn", "8q", 0.108, 0.2626, 0.5], ["Sn", "8q", 0.1451, 0.0736, 0.5]], "relaxed_in": "r²SCAN", "starting_structure": "a calculated one from the Alexandria database"}, "values": {"magnetic_order": "antiferromagnetic", "kind_of_order_is_decided_in_this_method": false, "net_moment_μB_per_formula_unit": 0.0, "site_moments_μB": {"Sc1": [0.41, -0.41], "Sc3": [0.42, -0.42], "Sc5": [0.03, -0.03]}, "with_spin_orbit": {"sizes_of_spin_moments_μB": {"Sc": {"from": 0.0, "to": 0.43}}}, "without_it_on_the_same_k_points": {"sizes_of_spin_moments_μB": {"Sc": {"from": 0.0, "to": 0.42}}}, "list_of_orders": [{"order": "the ground state's order (spins opposed in none of the Sc1–Sc1 pairs at 3.41 Å and all of the Sc3–Sc3 pairs at 8.02 Å)", "energy_meV_per_magnetic_atom": -3.1}, {"order": "spins opposed in none of the Sc1–Sc1 pairs at 3.41 Å and half of the Sc3–Sc3 pairs at 8.02 Å", "energy_meV_per_magnetic_atom": -0.3}, {"order": "parallel spins", "energy_meV_per_magnetic_atom": 0}]}, "ground_state": {"method": "r²SCAN", "program": "dft", "energy_above_hull_meV_per_atom": 42}, "notes_on_the_results": {"notes": ["By their coarse meshes of k-points, the list's energies can be several meV off.", "The magnetic order is undecided, since the lowest states are too close to rank with confidence. One of them has a net moment of 1.8 μB per formula unit, and the values are for another. Spins are parallel out to 7.54 Å, and opposed in all of the Sc3–Sc3 pairs at 8.03 Å and in all at 8.72 Å. The spins form alternating (100) layers, 7.0 Å apart.", "This is the lowest state found from 14 collinear starts. The list's distances and energies, per magnetic atom, are from rougher runs with fewer k-points, on the structure relaxed from parallel spins. With the two compared states relaxed and with the full k-points, this state lies 3.0 meV per magnetic atom below parallel spins. The list leaves out further states, from +9.8 up. The atoms that count as magnetic here are 3/11 of the Sc."]}}